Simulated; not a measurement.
{"series": "Ions by the loss of O from Nb(O)X2, in the gas", "what_changes": "the ligand X", "about": "These values are gathered from the members' own records, and the series may have further members that aren't given here. A pair of members is compared in the methods that have both. The methods disagree on it if two put it in opposite orders, each by more than any stated margin, and it's otherwise too close to tell if one is within that margin. Signs are counted likewise. A percentage is null where the mean size is within the margin. Agreement between methods doesn't show that they're right.", "quantities": [{"quantity": "the threshold at 0 K of dissociative attachment, with the electron on what is lost, in eV", "methods_and_checks": ["A threshold is the least energy that an electron has to bring for the parts at rest, with no barrier or resonance calculated, and a negative one means that the step gives out energy. Single points in PySCF, in a triple-zeta basis with diffuse functions (quadruple zeta for CCSD(T)), on ωB97X-D3(BJ) structures, with a shared spin–orbit shift and, unless the value is vertical, zero-point energy. A member may never have been made. Each ion has the lowest form that any start reached. Other isomers weren't searched for, and may lie lower. Thresholds of attachment aren't checked against measurements."], "members": [{"member": "e⁻ + Nb(O)H2 → NbH2 + O⁻ (X = H)", "note": "ωB97M-V is 0.38 eV from CCSD(T) for this value, so the main value is unsure.", "ωB97M-V": 6.18, "PBE0-D3(BJ)": 6.18, "r²SCAN-D4": 6.34, "B2GP-PLYP-D3(BJ)": 6.61, "CCSD(T)": 6.56}, {"member": "e⁻ + Nb(O)Me2 → NbMe2 + O⁻ (X = Me)", "ωB97M-V": 6.19, "PBE0-D3(BJ)": 6.17, "r²SCAN-D4": 6.35, "B2GP-PLYP-D3(BJ)": 6.59, "CCSD(T)": 6.53}, {"member": "e⁻ + NbOF2 → NbF2 + O⁻ (X = F)", "ωB97M-V": 5.66, "PBE0-D3(BJ)": 5.66, "r²SCAN-D4": 5.87, "B2GP-PLYP-D3(BJ)": 6.01, "CCSD(T)": 5.94}, {"member": "e⁻ + NbOCl2 → NbCl2 + O⁻ (X = Cl)", "ωB97M-V": 5.75, "PBE0-D3(BJ)": 5.75, "r²SCAN-D4": 5.96, "B2GP-PLYP-D3(BJ)": 6.14, "CCSD(T)": 6.06}, {"member": "e⁻ + NbOBr2 → NbBr2 + O⁻ (X = Br)", "ωB97M-V": 5.77, "PBE0-D3(BJ)": 5.76, "r²SCAN-D4": 5.98, "B2GP-PLYP-D3(BJ)": 6.17, "CCSD(T)": 6.08}, {"member": "e⁻ + NbO(NH2)2 → Nb(NH2)2 + O⁻ (X = NH2, amido)", "ωB97M-V": 6.26, "PBE0-D3(BJ)": 6.23, "r²SCAN-D4": 6.42, "B2GP-PLYP-D3(BJ)": 6.64, "CCSD(T)": 6.59}, {"member": "e⁻ + NbO(OH)2 → Nb(OH)2 + O⁻ (X = OH, hydroxo)", "ωB97M-V": 5.73, "PBE0-D3(BJ)": 5.7, "r²SCAN-D4": 5.91, "B2GP-PLYP-D3(BJ)": 6.04, "CCSD(T)": 5.98}, {"member": "e⁻ + NbO(OMe)2 → Nb(OMe)2 + O⁻ (X = OMe, methoxo)", "ωB97M-V": 5.66, "PBE0-D3(BJ)": 5.6, "r²SCAN-D4": 5.81, "B2GP-PLYP-D3(BJ)": 5.98, "CCSD(T)": 5.91}], "agreement": {"margin": 0.05, "all methods": {"on_each_member's_sign": {"agree": 8, "disagree": 0}, "on_each_pair's_order": {"agree": 20, "disagree": 0, "too_close_to_tell": 8}}, "PBE0-D3(BJ) against ωB97M-V": {"on_each_member's_sign": {"agree": 8, "disagree": 0}, "on_each_pair's_order": {"agree": 21, "disagree": 0, "too_close_to_tell": 7}, "mean_difference": -0.0188, "mean_absolute_difference_as_percent_of_the_mean_size": 0.3, "mean_absolute_difference_in_changes_between_members_as_percent_of_their_mean_size": 8.2}, "r²SCAN-D4 against ωB97M-V": {"on_each_member's_sign": {"agree": 8, "disagree": 0}, "on_each_pair's_order": {"agree": 22, "disagree": 0, "too_close_to_tell": 6}, "mean_difference": 0.18, "mean_absolute_difference_as_percent_of_the_mean_size": 3.1, "mean_absolute_difference_in_changes_between_members_as_percent_of_their_mean_size": 10.2}, "B2GP-PLYP-D3(BJ) against ωB97M-V": {"on_each_member's_sign": {"agree": 8, "disagree": 0}, "on_each_pair's_order": {"agree": 20, "disagree": 0, "too_close_to_tell": 8}, "mean_difference": 0.372, "mean_absolute_difference_as_percent_of_the_mean_size": 6.3, "mean_absolute_difference_in_changes_between_members_as_percent_of_their_mean_size": 17.0}, "CCSD(T) against ωB97M-V": {"on_each_member's_sign": {"agree": 8, "disagree": 0}, "on_each_pair's_order": {"agree": 21, "disagree": 0, "too_close_to_tell": 7}, "mean_difference": 0.306, "mean_absolute_difference_as_percent_of_the_mean_size": 5.2, "mean_absolute_difference_in_changes_between_members_as_percent_of_their_mean_size": 18.4}}}, {"quantity": "the threshold at 0 K of dissociative ionisation, in eV", "methods_and_checks": ["A threshold is the least energy that an electron has to bring for the parts at rest, with no barrier or resonance calculated, and a negative one means that the step gives out energy. Single points in PySCF, in a triple-zeta basis with diffuse functions (quadruple zeta for CCSD(T)), on ωB97X-D3(BJ) structures, with a shared spin–orbit shift and, unless the value is vertical, zero-point energy. A member may never have been made. Each ion has the lowest form that any start reached. Other isomers weren't searched for, and may lie lower. The check that follows covers only the members that are marked as within it. On 16 measured thresholds of dissociative ionisation (of halomethanes, three hydrides and three carbonyls), ωB97M-V is off by a mean of 0.25 eV (2.1%), which passes the limit of 3% that was set beforehand, as do its trends."], "members": [{"member": "e⁻ + Nb(O)H2 → NbH2⁺ (rearranged) + O + 2 e⁻ (X = H)", "note": "NbH2⁺ has 1 new H–H contact at a bonding distance (0.78 Å). So this value isn't comparable with an intact ion's. ωB97M-V is 0.39 eV from CCSD(T) for this value, so the main value is unsure. CCSD(T) is unsure, since its triples move it by 0.83 eV for this value.", "ωB97M-V": 14.67, "PBE0-D3(BJ)": 14.61, "r²SCAN-D4": 15.01, "B2GP-PLYP-D3(BJ)": 15.02, "CCSD(T)": 15.07}, {"member": "e⁻ + Nb(O)Me2 → NbMe2⁺ + O + 2 e⁻ (X = Me)", "note": "CCSD(T) is unsure, since its triples move it by 0.64 eV for this value.", "ωB97M-V": 14.3, "PBE0-D3(BJ)": 14.2, "r²SCAN-D4": 14.47, "B2GP-PLYP-D3(BJ)": 14.55, "CCSD(T)": 14.62}, {"member": "e⁻ + NbOF2 → NbF2⁺ + O + 2 e⁻ (X = F)", "note": "ωB97M-V is 0.44 eV from CCSD(T) for this value, so the main value is unsure.", "ωB97M-V": 15.06, "PBE0-D3(BJ)": 15.14, "r²SCAN-D4": 15.65, "B2GP-PLYP-D3(BJ)": 15.47, "CCSD(T)": 15.49}, {"member": "e⁻ + NbOCl2 → NbCl2⁺ + O + 2 e⁻ (X = Cl)", "ωB97M-V": 15.24, "PBE0-D3(BJ)": 15.16, "r²SCAN-D4": 15.45, "B2GP-PLYP-D3(BJ)": 15.55, "CCSD(T)": 15.58}, {"member": "e⁻ + NbOBr2 → NbBr2⁺ + O + 2 e⁻ (X = Br)", "ωB97M-V": 15.16, "PBE0-D3(BJ)": 15.01, "r²SCAN-D4": 15.28, "B2GP-PLYP-D3(BJ)": 15.37, "CCSD(T)": 15.44}, {"member": "e⁻ + NbO(NH2)2 → Nb(NH2)2⁺ + O + 2 e⁻ (X = NH2, amido)", "ωB97M-V": 14.06, "PBE0-D3(BJ)": 13.92, "r²SCAN-D4": 14.18, "B2GP-PLYP-D3(BJ)": 14.3, "CCSD(T)": 14.35}, {"member": "e⁻ + NbO(OH)2 → Nb(OH)2⁺ + O + 2 e⁻ (X = OH, hydroxo)", "note": "ωB97M-V is 0.43 eV from CCSD(T) for this value, so the main value is unsure. CCSD(T) is unsure, since its triples move it by 0.61 eV for this value.", "ωB97M-V": 14.11, "PBE0-D3(BJ)": 14.17, "r²SCAN-D4": 14.74, "B2GP-PLYP-D3(BJ)": 14.46, "CCSD(T)": 14.54}, {"member": "e⁻ + NbO(OMe)2 → Nb(OMe)2⁺ + O + 2 e⁻ (X = OMe, methoxo)", "note": "ωB97M-V is 0.39 eV from CCSD(T) for this value, so the main value is unsure.", "ωB97M-V": 13.71, "PBE0-D3(BJ)": 13.73, "r²SCAN-D4": 14.27, "B2GP-PLYP-D3(BJ)": 14.02, "CCSD(T)": 14.1}], "agreement": {"margin": 0.05, "all methods": {"on_each_member's_sign": {"agree": 8, "disagree": 0}, "on_each_pair's_order": {"agree": 23, "disagree": 4, "too_close_to_tell": 1}}, "PBE0-D3(BJ) against ωB97M-V": {"on_each_member's_sign": {"agree": 8, "disagree": 0}, "on_each_pair's_order": {"agree": 24, "disagree": 1, "too_close_to_tell": 3}, "mean_difference": -0.0463, "mean_absolute_difference_as_percent_of_the_mean_size": 0.6, "mean_absolute_difference_in_changes_between_members_as_percent_of_their_mean_size": 15.4}, "r²SCAN-D4 against ωB97M-V": {"on_each_member's_sign": {"agree": 8, "disagree": 0}, "on_each_pair's_order": {"agree": 23, "disagree": 4, "too_close_to_tell": 1}, "mean_difference": 0.342, "mean_absolute_difference_as_percent_of_the_mean_size": 2.4, "mean_absolute_difference_in_changes_between_members_as_percent_of_their_mean_size": 37.2}, "B2GP-PLYP-D3(BJ) against ωB97M-V": {"on_each_member's_sign": {"agree": 8, "disagree": 0}, "on_each_pair's_order": {"agree": 26, "disagree": 1, "too_close_to_tell": 1}, "mean_difference": 0.304, "mean_absolute_difference_as_percent_of_the_mean_size": 2.1, "mean_absolute_difference_in_changes_between_members_as_percent_of_their_mean_size": 11.6}, "CCSD(T) against ωB97M-V": {"on_each_member's_sign": {"agree": 8, "disagree": 0}, "on_each_pair's_order": {"agree": 26, "disagree": 0, "too_close_to_tell": 2}, "mean_difference": 0.36, "mean_absolute_difference_as_percent_of_the_mean_size": 2.5, "mean_absolute_difference_in_changes_between_members_as_percent_of_their_mean_size": 10.5}}}, {"quantity": "the threshold at 0 K of dissociative attachment, with the electron on what remains, in eV", "methods_and_checks": ["A threshold is the least energy that an electron has to bring for the parts at rest, with no barrier or resonance calculated, and a negative one means that the step gives out energy. Single points in PySCF, in a triple-zeta basis with diffuse functions (quadruple zeta for CCSD(T)), on ωB97X-D3(BJ) structures, with a shared spin–orbit shift and, unless the value is vertical, zero-point energy. A member may never have been made. Each ion has the lowest form that any start reached. Other isomers weren't searched for, and may lie lower. Thresholds of attachment aren't checked against measurements."], "members": [{"member": "e⁻ + Nb(O)H2 → NbH2⁻ + O (X = H)", "note": "CCSD(T) is unsure, since its triples move it by 0.62 eV for this value.", "ωB97M-V": 6.71, "PBE0-D3(BJ)": 6.49, "r²SCAN-D4": 6.72, "B2GP-PLYP-D3(BJ)": 7.13, "CCSD(T)": 6.96}, {"member": "e⁻ + Nb(O)Me2 → NbMe2⁻ + O (X = Me)", "note": "The triplet of NbMe2⁻ lies too close to its quintet to be sure of its spin.", "ωB97M-V": 7.08, "PBE0-D3(BJ)": 6.88, "r²SCAN-D4": 7.14, "B2GP-PLYP-D3(BJ)": 7.43, "CCSD(T)": 7.27}, {"member": "e⁻ + NbOF2 → NbF2⁻ + O (X = F)", "ωB97M-V": 6.02, "PBE0-D3(BJ)": 6.21, "r²SCAN-D4": 6.66, "B2GP-PLYP-D3(BJ)": 6.38, "CCSD(T)": 6.22}, {"member": "e⁻ + NbOCl2 → NbCl2⁻ + O (X = Cl)", "note": "The methods disagree on the spin of NbCl2⁻: the quintet is lower in PBE0-D3(BJ) and r²SCAN-D4, by up to 0.48 eV. The relaxed NbCl2⁻ is taken as the triplet in every method. The methods disagree on the spin of NbCl2⁻: the singlet is lower in r²SCAN-D4, by up to 0.03 eV. The relaxed NbCl2⁻ is taken as the triplet in every method.", "ωB97M-V": 5.75, "PBE0-D3(BJ)": 6.03, "r²SCAN-D4": 6.52, "B2GP-PLYP-D3(BJ)": 6.21, "CCSD(T)": 6.08}, {"member": "e⁻ + NbOBr2 → NbBr2⁻ + O (X = Br)", "note": "CCSD(T) is unsure, since its triples move it by 0.74 eV for this value. The triplet of NbBr2⁻ lies too close to its quintet to be sure of its spin.", "ωB97M-V": 5.58, "PBE0-D3(BJ)": 5.44, "r²SCAN-D4": 5.81, "B2GP-PLYP-D3(BJ)": 5.98, "CCSD(T)": 5.86}, {"member": "e⁻ + NbO(NH2)2 → Nb(NH2)2⁻ + O (X = NH2, amido)", "note": "In the reference determinant of CCSD(T), Nb(NH2)2⁻ is a mixture of spins (⟨S²⟩ is 2.28, against 2.00 for a pure triplet), which makes CCSD(T) and B2GP-PLYP-D3(BJ) less sure.", "ωB97M-V": 7.27, "PBE0-D3(BJ)": 7.32, "r²SCAN-D4": 7.68, "B2GP-PLYP-D3(BJ)": 7.68, "CCSD(T)": 7.45}, {"member": "e⁻ + NbO(OH)2 → Nb(OH)2⁻ + O (X = OH, hydroxo)", "note": "In the reference determinant of CCSD(T), Nb(OH)2⁻ is a mixture of spins (⟨S²⟩ is 2.23, against 2.00 for a pure triplet), which makes CCSD(T) and B2GP-PLYP-D3(BJ) less sure.", "ωB97M-V": 6.69, "PBE0-D3(BJ)": 6.81, "r²SCAN-D4": 7.2, "B2GP-PLYP-D3(BJ)": 7.07, "CCSD(T)": 6.88}, {"member": "e⁻ + NbO(OMe)2 → Nb(OMe)2⁻ + O (X = OMe, methoxo)", "note": "In the reference determinant of B2GP-PLYP-D3(BJ), Nb(OMe)2⁻ is a mixture of spins (⟨S²⟩ is 2.31, against 2.00 for a pure triplet), which makes B2GP-PLYP-D3(BJ) less sure.", "ωB97M-V": 6.56, "PBE0-D3(BJ)": 6.66, "r²SCAN-D4": 7.05, "B2GP-PLYP-D3(BJ)": 6.95, "CCSD(T)": 6.76}], "agreement": {"margin": 0.05, "all methods": {"on_each_member's_sign": {"agree": 8, "disagree": 0}, "on_each_pair's_order": {"agree": 25, "disagree": 3}}, "PBE0-D3(BJ) against ωB97M-V": {"on_each_member's_sign": {"agree": 8, "disagree": 0}, "on_each_pair's_order": {"agree": 26, "disagree": 1, "too_close_to_tell": 1}, "mean_difference": 0.0225, "mean_absolute_difference_as_percent_of_the_mean_size": 2.5, "mean_absolute_difference_in_changes_between_members_as_percent_of_their_mean_size": 30.4}, "r²SCAN-D4 against ωB97M-V": {"on_each_member's_sign": {"agree": 8, "disagree": 0}, "on_each_pair's_order": {"agree": 25, "disagree": 2, "too_close_to_tell": 1}, "mean_difference": 0.39, "mean_absolute_difference_as_percent_of_the_mean_size": 6.0, "mean_absolute_difference_in_changes_between_members_as_percent_of_their_mean_size": 44.2}, "B2GP-PLYP-D3(BJ) against ωB97M-V": {"on_each_member's_sign": {"agree": 8, "disagree": 0}, "on_each_pair's_order": {"agree": 27, "disagree": 0, "too_close_to_tell": 1}, "mean_difference": 0.396, "mean_absolute_difference_as_percent_of_the_mean_size": 6.1, "mean_absolute_difference_in_changes_between_members_as_percent_of_their_mean_size": 5.7}, "CCSD(T) against ωB97M-V": {"on_each_member's_sign": {"agree": 8, "disagree": 0}, "on_each_pair's_order": {"agree": 27, "disagree": 0, "too_close_to_tell": 1}, "mean_difference": 0.228, "mean_absolute_difference_as_percent_of_the_mean_size": 3.5, "mean_absolute_difference_in_changes_between_members_as_percent_of_their_mean_size": 8.1}}}]}